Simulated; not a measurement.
{"material": "amorphous Co₅₇Cr₃₀B₁₃", "nominal_atomic_percent": {"B": 13.0, "Co": 57.0, "Cr": 30.0}, "how_its_cells_were_made": "The learned potential PET-OMat-S 1.0 cooled 4 melts of about 100 atoms (starting temperature 2500 to 2600 K) at 68 to 210 K/ps, with its pressure corrected to DFT's, to 45% of their starting temperature, and then to 300 K in a few ps. VASP, in r²SCAN at one k-point, with collinear spin from a ferromagnetic start, then relaxed each glass's atoms and volume at 0 K. So fast a quench leaves more disorder than a real glass has, and the composition may really crystallise or unmix.", "cell": "Number 2 of 4. One cell's values scatter about the glass's.", "atoms_in_the_cell": {"B": 13, "Co": 57, "Cr": 30}, "structure": {"method": "A learned potential's quench, relaxed in r²SCAN by VASP.", "cubic_cell_side_angstrom": 10.245, "positions_angstrom": {"B": [[1.88, 8.94, 9.75], [0.31, 5.45, 4.28], [5.4, 5.39, 6.61], [8.43, 3.02, 3.09], [7.06, 7.64, 7.5], [2.01, 2.39, 4.08], [10.13, 7.54, 1.7], [2.62, 5.19, 1.15], [1.8, 9.33, 4.79], [9.12, 1.53, 3.75], [5.22, 10.04, 7.32], [6.55, 6.52, 0.32], [9.95, 0.03, 7.15]], "Co": [[2.48, 9.53, 2.66], [9.25, 7.65, 7.3], [5.82, 3.63, 5.84], [9.48, 9.5, 9.03], [2.07, 3.72, 2.62], [0.91, 1.25, 8.56], [5.57, 7.41, 6.27], [4.77, 9.89, 2.97], [6.18, 8.36, 1.26], [0.75, 9.32, 1.11], [3.31, 4.8, 9.21], [8.72, 4.97, 3.36], [1.77, 0.18, 6.59], [1.18, 8.65, 7.86], [8.59, 6.21, 0.99], [6.32, 6.08, 2.3], [3.58, 1.79, 2.44], [8.14, 1.42, 1.9], [7.42, 5.74, 7.17], [7.74, 7.59, 9.34], [9.36, 6.8, 5.07], [3.54, 8.26, 4.53], [3.53, 6.33, 6.89], [2.96, 7.36, 9.02], [5.56, 9.76, 5.35], [9.99, 2.16, 6.57], [2.06, 2.38, 6.09], [1.08, 5.32, 10.01], [7.87, 3.46, 7.58], [3.14, 2.26, 8.5], [4.3, 6.42, 0.5], [3.38, 10.11, 8.66], [1.34, 6.15, 7.74], [3.71, 8.85, 0.65], [7.44, 4.96, 9.49], [5.67, 1.62, 4.33], [3.18, 0.65, 4.54], [6.68, 1.5, 6.55], [8.51, 0.47, 5.5], [0.14, 3.28, 4.17], [7.7, 4.02, 1.42], [9.44, 5.59, 8.52], [3.89, 3.2, 4.42], [7.31, 10.21, 10.01], [5.89, 2.22, 2.03], [5.98, 7.91, 3.9], [7.69, 8.42, 5.49], [9.93, 3.26, 1.68], [0.65, 0.92, 4.71], [7.12, 2.44, 10.08], [9.66, 9.9, 3.06], [4.22, 4.63, 2.35], [0.84, 7.98, 3.4], [4.22, 2.67, 0.29], [10.12, 9.02, 5.5], [3.65, 4.04, 6.83], [2.0, 7.23, 1.18]], "Cr": [[5.15, 0.42, 0.65], [1.98, 4.6, 5.23], [7.41, 9.67, 7.6], [4.55, 5.71, 4.57], [6.36, 3.97, 3.54], [0.99, 1.42, 2.39], [8.04, 2.94, 5.17], [9.68, 4.67, 6.17], [5.45, 8.64, 8.97], [3.55, 8.75, 6.8], [9.75, 1.04, 0.34], [2.39, 0.76, 0.42], [1.71, 3.04, 0.29], [1.57, 7.22, 5.61], [4.23, 7.4, 2.52], [0.46, 5.57, 2.14], [8.32, 7.6, 3.07], [8.6, 8.92, 1.07], [7.07, 5.85, 4.85], [5.55, 4.43, 0.46], [1.24, 3.78, 7.89], [8.52, 1.33, 8.29], [0.09, 7.46, 9.82], [5.61, 1.24, 8.76], [5.5, 3.67, 8.35], [9.49, 3.37, 9.6], [5.44, 6.26, 8.6], [7.21, 9.97, 3.34], [2.35, 6.02, 3.46], [4.29, 1.52, 6.5]]}}, "density": {"method": "The volume that VASP's r²SCAN gave after the learned potential's quench.", "known_error": "Against 31 measured amorphous metals it was 3% high on average, and its root-mean-square error in a change was 9%.", "g_per_cm3": 7.81}}